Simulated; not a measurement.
{"material": "amorphous SiO₂/largely crystalline HfO₂ with an oxide layer of 75% Nd and 25% Dy", "family": "dipole layers between amorphous silica and largely crystalline hafnia", "design": {"dopant": "Dy", "codopant": "Nd", "share": 75}, "added_cations_1e14_per_cm2": {"Dy": 1.81, "Nd": 5.44}, "method": "Learned potentials made this structure. NEP89 quenched the two films, and PET-MAD relaxed them, and then, with every mass set to 25 u, melted the middle of the stack at 5000 K, held it at 3200 K for 4.5 ps, cooled it to 1400 K in 9 ps and then to 100 K, and relaxed it. r²SCAN in our DFT code at 500 eV (PAW, Γ point, dipole correction) then relaxed it for up to 12 steps, towards 0.12 eV/Å. Atoms tagged 0 stayed where the potentials put them, and those tagged 2 moved as one body. The undoped stacks' and crystalline oxides' values were calculated beforehand in our DFT code, with the same PAW files. A threshold shift is the vacuum step of a blank, which is the same stack with a layer of HfO₂, less this stack's. The learned potential is poor for open 4f shells, so it melted Y in place of Dy, and only the DFT relaxation tells the two apart. There Dy is trivalent, with its 4f electrons held in the core, so their levels are left out of the gap. The learned potential is poor for open 4f shells, so it melted La in place of Nd, and only the DFT relaxation tells the two apart. There Nd is trivalent, with its 4f electrons held in the core, so their levels are left out of the gap.", "check_against_measurements": "This method missed its check: for six elements, differences between mean shifts were 0.32 V off, where 0.25 was allowed and predicting no change gives 0.44. That supports a large change's direction, and not its size. The other quantities are unchecked. Measured with Dy alone, in other stacks: about −0.25 V from a 1 nm cap, of which an unknown share reached the interface (Van Elshocht et al., Journal of Vacuum Science and Technology B 27, 209, 2009). No measured shift was compared for Nd.", "limits": "There is no silicon channel, gate metal or fixed charge, and the layer was put at the interface by hand. The potentials have no explicit long-range electrostatics. PET-MAD's energies favour large dipoles more than r²SCAN's do, so it probably exaggerates differences between layers. The slab's free faces can set its gap. The melt's height is fixed by an assumed volume for each oxide, which the added thickness mostly repeats.", "note": "This is one small glass. Its step scatters from glass to glass by 0.6 to 1.2 V, depending on the layer, so only the mean of many is a prediction. A state's shares are as our DFT code divides it among the atoms, and another division would give other shares.", "caution": "Some of these results are doubtful; see the notes after them.", "zero_of_the_shifts": "The blank only adds HfO₂ to HfO₂, which should shift nothing, yet its vacuum step lies 0.26 ± 0.05 V from that of the stack with no layer, for an unknown cause. So the zero of these shifts is unsure by about that much, and those from the blank were mostly more negative than the measured ones.", "threshold_shift_of_all_cells_V": {"mean": -0.584, "standard_error": 0.072, "cells": 128, "mean_from_the_stack_with_no_layer": -0.319}, "r2SCAN": {"vacuum_step_hafnia_less_silica_eV": -1.592, "slab_gap_eV": 3.276, "highest_filled_state_shares": {"O": 0.95, "Si": 0.0, "Hf": 0.02, "Nd": 0.02, "Dy": 0.01}, "lowest_empty_state_shares": {"O": 0.4, "Si": 0.0, "Hf": 0.6, "Nd": 0.0, "Dy": 0.0}, "threshold_shift_V": 0.043, "largest_force_left_eV_per_angstrom": 0.113, "dopants": {"Dy": {"effective_coordination_number": 5.79, "oxygen_bond_angstrom": 2.284, "share_of_its_oxygens_on_Si": 0.38, "share_of_its_oxygens_on_Hf": 0.62}, "Nd": {"effective_coordination_number": 5.84, "oxygen_bond_angstrom": 2.433, "share_of_its_oxygens_on_Si": 0.52, "share_of_its_oxygens_on_Hf": 0.55}}, "Si_O_Si_bridges": 41, "oxygens_on_one_Si": 14, "O_O_bonds": 0}, "structure_from_the_learned_potentials": {"cell_angstrom": [10.5, 10.5, 29.0], "elements": "O O Si O O O O O O O Si O O O Si Si O O Si Si O O Si Si O O Si O Si Si O Si Si Si Si Si O Si Si O Si O Si O O O O O Si O O O O O O Si O O O O O O O Si O O Si O O O O O Hf O O Hf O O O O O Hf Hf Hf O Hf O O O O Hf O O O Hf O O Hf Hf O O O O O O O Hf O O O Hf Hf Hf O O O O O O O O Hf O O O Hf Hf Hf O Hf O Hf O O Hf O O O O Hf Hf Hf O O O Nd O Dy Nd O Nd Nd O O O O O O Nd O Nd Dy O O", "tags": "01011101001011010000100101111100011100000000010100001111011111011111100021121221221111222221221111221121121221112112212122112112122221121122122111111111111111111111", "positions_angstrom": [[8.918, 8.432, 8.19], [4.563, 8.945, 12.157], [9.775, 1.052, 6.956], [7.17, 9.34, 9.848], [0.501, 0.029, 10.724], [5.34, 0.509, 10.811], [4.837, 8.443, 7.788], [0.512, 6.998, 14.229], [6.283, 1.078, 8.404], [0.777, 1.049, 6.369], [6.858, 1.301, 15.18], [5.702, 6.305, 5.36], [3.622, 2.919, 11.928], [5.041, 6.677, 9.799], [7.134, 6.383, 6.232], [0.288, 9.104, 11.469], [3.78, 4.45, 5.105], [2.109, 9.531, 5.244], [1.842, 8.138, 6.085], [5.511, 2.351, 7.758], [10.243, 9.122, 15.553], [2.535, 3.349, 7.058], [4.111, 5.93, 5.755], [8.161, 5.019, 10.072], [6.579, 3.515, 7.535], [9.476, 8.449, 10.785], [0.462, 1.332, 9.791], [4.002, 5.351, 11.683], [9.916, 8.2, 14.24], [8.373, 8.206, 9.665], [4.159, 5.885, 7.379], [8.142, 3.76, 7.257], [2.794, 3.078, 8.627], [3.064, 1.626, 12.85], [2.848, 4.243, 11.318], [10.366, 3.714, 11.849], [8.94, 2.442, 6.657], [2.239, 0.499, 5.942], [9.228, 8.556, 6.599], [8.087, 7.658, 5.83], [5.133, 6.892, 8.222], [8.111, 5.044, 6.232], [3.501, 2.99, 5.794], [4.367, 2.756, 8.827], [4.866, 2.257, 6.284], [9.874, 3.289, 13.303], [2.849, 6.98, 5.436], [6.611, 4.666, 10.708], [3.508, 9.333, 8.117], [3.264, 0.193, 7.223], [6.653, 6.576, 7.774], [2.259, 8.384, 7.654], [10.21, 9.355, 13.021], [1.394, 4.499, 12.047], [2.872, 0.456, 11.751], [4.037, 10.033, 11.126], [0.204, 7.961, 6.142], [2.543, 4.251, 9.723], [7.642, 1.418, 10.727], [6.087, 6.734, 12.347], [8.378, 7.767, 14.246], [0.061, 2.561, 10.749], [8.663, 4.085, 8.768], [6.721, 0.438, 9.87], [3.492, 9.583, 9.681], [8.02, 6.626, 9.878], [5.509, 5.9, 11.149], [1.865, 1.822, 9.103], [9.272, 4.746, 11.207], [9.102, 10.183, 6.347], [2.8, 1.732, 5.011], [9.939, 0.973, 8.576], [10.323, 8.144, 23.562], [5.202, 8.555, 15.099], [1.157, 10.108, 17.988], [6.823, 2.896, 23.564], [2.06, 8.295, 19.75], [1.576, 4.19, 23.936], [3.323, 1.421, 22.175], [3.659, 9.095, 17.314], [10.321, 9.396, 21.978], [3.323, 2.895, 23.562], [3.917, 10.33, 15.541], [0.137, 9.221, 19.53], [2.452, 9.304, 14.621], [6.811, 4.271, 19.812], [8.573, 1.75, 23.989], [3.323, 6.672, 22.177], [6.824, 6.671, 22.176], [8.571, 9.439, 23.936], [8.573, 5.559, 22.464], [10.29, 7.827, 18.256], [10.324, 6.674, 22.173], [1.572, 1.748, 23.987], [3.621, 2.269, 20.134], [7.295, 3.885, 17.898], [3.128, 6.778, 15.531], [1.532, 1.639, 17.682], [3.323, 8.145, 23.564], [5.073, 1.749, 23.988], [1.71, 0.333, 20.392], [10.023, 1.669, 18.588], [10.322, 1.422, 22.176], [4.284, 1.171, 13.801], [6.669, 7.568, 18.016], [5.074, 6.999, 23.988], [4.745, 7.2, 16.605], [6.822, 9.394, 21.98], [10.322, 4.146, 21.982], [6.449, 2.806, 14.65], [6.948, 7.913, 19.925], [8.98, 2.938, 17.127], [6.824, 8.144, 23.563], [8.268, 2.977, 20.311], [0.803, 5.947, 16.862], [5.069, 4.19, 23.937], [8.57, 4.191, 23.938], [1.727, 2.094, 13.538], [6.823, 1.422, 22.177], [4.721, 0.551, 20.402], [8.575, 6.998, 23.989], [5.073, 0.309, 22.463], [3.405, 6.202, 18.139], [3.427, 1.251, 18.411], [3.323, 4.145, 21.978], [3.371, 9.84, 19.319], [10.191, 2.974, 20.087], [1.572, 0.309, 22.461], [5.213, 5.736, 20.414], [5.073, 5.559, 22.464], [5.072, 9.439, 23.937], [8.572, 0.31, 22.463], [6.823, 4.144, 21.98], [7.944, 6.024, 19.986], [3.493, 6.835, 19.999], [1.571, 9.44, 23.934], [8.287, 1.435, 15.965], [2.558, 3.631, 17.096], [3.323, 9.394, 21.979], [10.323, 2.895, 23.564], [1.684, 4.945, 18.311], [1.572, 5.56, 22.464], [1.572, 6.999, 23.989], [5.038, 3.336, 19.352], [5.63, 5.518, 16.259], [0.709, 4.583, 14.926], [8.547, 9.118, 19.907], [1.479, 8.138, 16.561], [5.007, 3.473, 16.726], [1.577, 8.204, 11.57], [6.313, 2.312, 12.388], [8.713, 6.345, 17.386], [0.282, 2.501, 16.234], [7.038, 0.378, 13.83], [1.834, 5.613, 20.308], [5.64, 0.902, 16.189], [10.122, 4.338, 18.65], [9.144, 4.549, 15.984], [2.941, 7.526, 13.293], [1.765, 2.99, 19.521], [0.169, 0.808, 14.582], [6.557, 8.601, 13.42], [4.834, 8.398, 19.841], [2.372, 0.979, 16.001]]}, "structure_after_r2SCAN": {"cell_angstrom": [10.5, 10.5, 29.0], "elements": "O O Si O O O O O O O Si O O O Si Si O O Si Si O O Si Si O O Si O Si Si O Si Si Si Si Si O Si Si O Si O Si O O O O O Si O O O O O O Si O O O O O O O Si O O Si O O O O O Hf O O Hf O O O O O Hf Hf Hf O Hf O O O O Hf O O O Hf O O Hf Hf O O O O O O O Hf O O O Hf Hf Hf O O O O O O O O Hf O O O Hf Hf Hf O Hf O Hf O O Hf O O O O Hf Hf Hf O O O Nd O Dy Nd O Nd Nd O O O O O O Nd O Nd Dy O O", "tags": "01011101001011010000100101111100011100000000010100001111011111011111100021121221221111222221221111221121121221112112212122112112122221121122122111111111111111111111", "positions_angstrom": [[8.918, 8.432, 8.19], [4.598, 8.995, 12.124], [9.775, 1.052, 6.956], [7.186, 9.382, 9.873], [0.506, 0.108, 10.74], [5.372, 0.574, 10.817], [4.837, 8.443, 7.788], [0.701, 6.834, 13.819], [6.283, 1.078, 8.404], [0.777, 1.049, 6.369], [7.103, 1.272, 15.065], [5.702, 6.305, 5.36], [3.664, 2.982, 11.833], [5.042, 6.687, 9.794], [7.134, 6.383, 6.232], [0.352, 9.148, 11.413], [3.78, 4.45, 5.105], [2.109, 9.531, 5.244], [1.842, 8.138, 6.085], [5.511, 2.351, 7.758], [10.412, 8.699, 15.517], [2.535, 3.349, 7.058], [4.111, 5.93, 5.755], [8.168, 5.069, 10.044], [6.579, 3.515, 7.535], [9.482, 8.515, 10.803], [0.452, 1.384, 9.783], [3.988, 5.429, 11.664], [10.105, 8.008, 14.059], [8.386, 8.25, 9.677], [4.159, 5.885, 7.379], [8.142, 3.76, 7.257], [2.794, 3.078, 8.627], [3.134, 1.722, 12.798], [2.874, 4.299, 11.251], [10.382, 3.814, 11.768], [8.94, 2.442, 6.657], [2.239, 0.499, 5.942], [9.228, 8.556, 6.599], [8.087, 7.658, 5.83], [5.133, 6.892, 8.222], [8.111, 5.044, 6.232], [3.501, 2.99, 5.794], [4.367, 2.756, 8.827], [4.866, 2.257, 6.284], [9.894, 3.428, 13.212], [2.849, 6.98, 5.436], [6.627, 4.686, 10.695], [3.508, 9.333, 8.117], [3.264, 0.193, 7.223], [6.653, 6.576, 7.774], [2.259, 8.384, 7.654], [10.436, 9.34, 13.024], [1.439, 4.536, 11.994], [2.907, 0.508, 11.754], [4.071, 10.097, 11.106], [0.204, 7.961, 6.142], [2.559, 4.308, 9.663], [7.673, 1.478, 10.705], [6.084, 6.755, 12.324], [8.548, 7.674, 13.96], [0.051, 2.657, 10.669], [8.663, 4.085, 8.768], [6.748, 0.487, 9.876], [3.525, 9.645, 9.664], [7.995, 6.681, 9.877], [5.526, 5.912, 11.133], [1.873, 1.832, 9.108], [9.344, 4.886, 11.117], [9.102, 10.183, 6.347], [2.8, 1.732, 5.011], [9.939, 0.973, 8.576], [10.682, 8.49, 23.289], [5.482, 8.634, 14.954], [1.158, 10.227, 17.651], [7.182, 3.242, 23.291], [2.468, 8.634, 19.59], [1.935, 4.535, 23.663], [3.682, 1.767, 21.901], [3.925, 9.249, 17.151], [10.68, 9.741, 21.705], [3.682, 3.241, 23.289], [4.195, 10.333, 15.388], [0.419, 9.262, 19.252], [2.551, 9.397, 14.529], [7.116, 4.423, 19.548], [8.932, 2.096, 23.715], [3.682, 7.018, 21.903], [7.183, 7.017, 21.903], [8.93, 9.785, 23.663], [8.932, 5.905, 22.19], [10.904, 7.634, 18.267], [10.683, 7.019, 21.899], [1.931, 2.094, 23.713], [3.858, 2.526, 19.905], [7.521, 3.81, 17.691], [3.386, 6.904, 15.252], [1.787, 1.754, 17.574], [3.682, 8.491, 23.29], [5.432, 2.095, 23.715], [2.193, 0.738, 20.079], [10.285, 1.872, 18.479], [10.682, 1.768, 21.902], [4.426, 1.323, 13.69], [6.945, 7.451, 17.691], [5.433, 7.345, 23.715], [5.041, 7.144, 16.335], [7.181, 9.74, 21.706], [10.681, 4.492, 21.709], [6.703, 2.796, 14.621], [7.201, 7.92, 19.563], [9.197, 2.903, 16.892], [7.183, 8.49, 23.29], [8.561, 3.164, 20.139], [1.059, 5.973, 16.495], [5.428, 4.536, 23.664], [8.929, 4.537, 23.665], [1.811, 2.14, 13.552], [7.182, 1.768, 21.903], [5.124, 0.881, 20.153], [8.934, 7.344, 23.715], [5.432, 0.654, 22.19], [3.574, 6.494, 17.848], [3.772, 1.497, 18.173], [3.682, 4.491, 21.705], [3.838, 10.098, 19.137], [10.465, 3.256, 19.883], [1.931, 0.655, 22.188], [5.599, 6.083, 20.12], [5.432, 5.905, 22.191], [5.431, 9.785, 23.663], [8.931, 0.656, 22.19], [7.182, 4.49, 21.707], [8.308, 6.116, 19.728], [3.788, 7.082, 19.716], [1.93, 9.785, 23.661], [8.542, 1.316, 15.834], [2.795, 3.758, 16.878], [3.682, 9.739, 21.706], [10.682, 3.241, 23.291], [1.944, 5.127, 18.036], [1.931, 5.905, 22.191], [1.931, 7.345, 23.715], [5.251, 3.648, 19.131], [5.678, 5.397, 16.0], [0.894, 4.418, 14.684], [8.875, 9.038, 19.496], [1.859, 8.09, 16.445], [5.23, 3.329, 16.628], [1.649, 8.259, 11.354], [6.348, 2.308, 12.383], [9.209, 6.382, 17.206], [0.533, 2.448, 16.087], [7.13, 0.389, 13.687], [2.179, 5.884, 20.059], [5.876, 0.892, 16.089], [10.394, 4.588, 18.438], [9.393, 4.541, 15.838], [2.98, 7.562, 13.073], [2.027, 3.265, 19.301], [0.684, 0.466, 14.752], [6.755, 8.624, 13.236], [5.217, 8.639, 19.598], [2.707, 1.042, 15.93]]}, "notes_on_the_results": {"known_limit": "Where our DFT code holds a lanthanide's 4f shell in the core, it uses pslibrary's PAW files with an added f projector. That projector was set by agreement with VASP, so a repeat in VASP isn't wholly independent. "}, "run_times": ["melt and quench of 2 cells with the learned potential PET-MAD, 64 runs (164 atoms): 2,217 to 6,336 s each on 4 vCPUs (AMD EPYC, Intel Xeon).", "r²SCAN relaxation in our DFT code, 128 runs (164 atoms): 153 to 1,060 s each on 16 vCPUs (AMD EPYC, Intel Xeon).", "HSE06 single point in our DFT code, 4 runs (164 atoms): 430 to 1,171 s each on 16 vCPUs (AMD EPYC, Intel Xeon)."]}